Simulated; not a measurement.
{"formula": "TbPS", "space_group": "Pnma", "property": "effective masses", "method": {"name": "r²SCAN without spin–orbit coupling or phonons, as the bare bands' conductivity masses, averaged over each edge's carriers at 300 K", "program": "Our DFT code and BoltzTraP2 26.3.1"}, "notes": ["A carrier's mass is the harmonic mean over directions.", "The distance to the next band is the least at one k-point, among the states within 0.1 eV of the edge.", "Real 4f levels, which are left out, can lie within the gap, and then take the place of a band edge.", "Coordinates of k are in the reciprocal axes of the conventional cell.", "The remaining notes are on the crystal's structure and ground state.", "Tb is calculated as trivalent, with its 4f electrons held in the core, so their moment and levels are left out. Its PAW file is pslibrary's, regenerated with an added f projector that was set by agreement with VASP."], "caution": "Some of these results are doubtful; see the notes after them.", "structure": {"cell": {"a": 5.392, "b": 5.349, "c": 16.757}, "sites": [["Tb", "4c", 0.0136, 0.25, 0.1469], ["Tb", "4c", 0.4848, 0.25, 0.862], ["P", "8d", 0.2037, 0.539, 0.9973], ["S", "4c", 0.01, 0.25, 0.3162], ["S", "4c", 0.4861, 0.25, 0.689]], "relaxed_in": "r²SCAN", "starting_structure": "a calculated one from the Materials Project"}, "values": {"electron_mass_mₑ": 0.33, "electron_masses_by_direction_mₑ": {"along a": 0.13, "along b": 0.59, "along c": 22}, "electron_density_of_states_mass_mₑ": 1.1, "effective_density_of_conduction_states_at_300_K_per_cm3": 2.9e+19, "conduction_bottom_at": "zone-boundary point k = (0.5, 0, 0)", "distance_to_the_next_conduction_band_eV": 0.0, "hole_mass_mₑ": 1.3, "hole_masses_by_direction_mₑ": {"along a": 1.1, "along b": 1.3, "along c": 1.5}, "hole_density_of_states_mass_mₑ": 2.1, "effective_density_of_valence_states_at_300_K_per_cm3": 7.7e+19, "valence_top_at": "near k = (0.31, 0.01, 0.03)", "distance_to_the_next_valence_band_eV": 0.0}, "ground_state": {"method": "r²SCAN", "program": "our DFT code", "energy_above_hull_meV_per_atom": 0, "magnetic_order_without_4f_moments": "none"}, "notes_on_the_results": {"notes": ["Two bands meet at the conduction bottom.", "The gap of these bands, 0.56 eV, is well under HSE06's, 0.94, so a light band's mass is probably too light.", "The remaining notes are on the crystal's structure and ground state.", "At its size, the gap in r²SCAN is typically 20 to 40% too narrow, by our tests, and can be under half the real one."], "on_the_method": {"known_error": "These bands' gap is far from HSE06's, which our tests don't cover, and a light band's mass can then be off by a factor of two or more."}}, "run_times": {"this_property": ["Our DFT code, r²SCAN single point with band energies, 6 runs (24 atoms, 50 k-points): from 13 s (bands at 33 k-points) to 57 s (bands at 320 k-points) on 16 vCPUs (AMD EPYC), summing to 3.9 min.", "Our DFT code, r²SCAN single point with band energies (24 atoms, 50 k-points, bands at 1 k-point): 21 s on 4 vCPUs (AMD EPYC).", "BoltzTraP2, band interpolation and Boltzmann transport (24 atoms, 6 bands, 689 irreducible k-points): 11 s on 4 vCPUs (AMD EPYC).", "Together these used 64 vCPU-minutes."]}}